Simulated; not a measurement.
{"subject": "Diffusion of one W adatom on Ta(110) with Ru in a quarter of its top layer", "series": ["Adatoms on Ta(110) with Ru in a quarter of its top layer, in which the adatom changes", "W adatoms on Ta(110), with a solute in a quarter of its top layer, in which the solute changes"], "substrate": "The cell has Ru₄Ta₆₀ and one adatom, in 11.41 × 11.41 Å at 109°, and is 22.5 Å high. It was cut from the bcc crystal (a = 3.294 Å in r²SCAN+rVV10), with close-packed rows along x, and its lowest 32 atoms are held. The added element's arrangement is a chosen model, p(2×2), and wasn't compared with others, such as mixed, clustered or misfitted ones. The clean slab was relaxed in each semilocal method, also from one random shake, which found nothing lower by over 0.02 eV. No other reconstruction was tried, whatever the real face does.", "method": {"r²SCAN+rVV10": "Plane-wave PAW in the DFT code, with a cutoff of 450 eV (the middle of a smooth one), 3 × 3 k-points centred on Γ, Gaussian smearing of 0.15 eV extrapolated to zero, and a dipole correction. Spin is collinear, with a free moment. Each site and saddle is converged to 0.03 eV/Å on DFT's own forces, and each saddle's DFT curvature along its path is negative or nearly zero, unless a doubt says otherwise. Forces had an SCF tolerance of 1e-6 eV an atom, which is looser than the default. Each energy had the default, and the program's search for lower electronic states.", "PBEsol": "Converged in the same way at its own lattice constant (-0.4%), with a cutoff of 420 eV. Its points began at r²SCAN+rVV10's, and it had no search of its own for other sites or paths.", "RPBE": "Converged in the same way at its own lattice constant (+1.4%), with a cutoff of 420 eV. Its points began at r²SCAN+rVV10's, and it had no search of its own for other sites or paths.", "search": "The learned potential PET-MAD-S v1.6.0, corrected to this case's 28 r²SCAN+rVV10 points, proposed the structures. From 13 unlike places it found 3 sites and traced 7 paths between sites, and 2 exchanges with one surface atom, of which DFT followed the lowest if it came within about 0.6 eV of the hops. Every energy here is DFT's, but which sites a saddle joins, and the stability of each point in other directions, rest on that corrected potential.", "left_out": "The energies have no zero-point or thermal part, and no spin–orbit coupling. The cell is neutral, and the surface has no defects but those named."}, "known_errors": ["No measurement on a strained, capped, alloyed or partly covered metal was compared. Against 87 measured barriers on flat faces, mostly of metals, r²SCAN+rVV10's median error is 26% (0.08 eV), more often too high than too low, which misses our mark of 20%. Between cases that share an adatom or a substrate and differ by over 0.1 eV, it has the right order in 169 of 186 pairs, with a mean error of 47% of the mean difference. The measurements have errors too, and those of different laboratories sometimes differ severalfold. On the 67 that all three have, the median errors are 25% in r²SCAN+rVV10, 26% in PBEsol and 19% in RPBE.", "Against 26 measured adsorption energies of metal atoms, nearly all on metals, r²SCAN+rVV10's median error is 26% (0.53 eV; always guessing the measured median gives 15%), and it binds too strongly in 21. That misses our mark of 10%.", "A harder search from other starts, begun on another potential, was made for 24 random cases of this sort. It changed none of 31 barriers by over 0.03 eV, and 2 more had a value in only one of the searches. Rearranged structures are only met by chance, and it met one over 0.1 eV below the usual search's lowest in 1 of those cases. In one its lowest site was 1.6 eV (20%) higher.", "In 15 random cases on flat metals, two more layers with a finer k-mesh and more vacuum changed barriers by a mean of 0.01 eV (2% of their mean size) and at most 0.03 eV, and adsorption energies by a mean of 0.04 eV (1% or less of their mean size) and at most 0.14 eV. In 1 case the larger cell gave no barrier. In one more the two cells' lowest sites were unlike structures, 2.8 eV apart.", "In 11 random cases on flat metals, a wider cell changed barriers by a mean of 0.01 eV (3% of their mean size) and at most 0.07 eV, and adsorption energies by a mean of 0.04 eV (1% of their mean size) and at most 0.11 eV. In one more the two cells' lowest sites were unlike structures, 1.1 eV apart."], "meanings": "An adsorption energy is from the clean slab and the free atom, and is negative where the atom binds. A barrier for hopping is the highest saddle on the lowest route that was found from the adatom's lowest site to a copy of it, less that site's energy. A structure counts as rearranged, and not as a site, if an atom of the slab has left its place, or if the adatom lies over 2 Å below where it would touch the slab from above (by covalent radii). In an exchange the adatom takes a surface atom's place, and that atom becomes the adatom. Its barrier also counts from the lowest site.", "energies_eV": {"barrier for hopping, in the easiest direction": {"r²SCAN+rVV10": 1.696, "PBEsol": 1.716, "RPBE": 1.561}, "barrier for exchange with a surface atom": {"r²SCAN+rVV10": 1.124, "PBEsol": 1.121, "RPBE": 1.041}, "adsorption energy": {"r²SCAN+rVV10": -6.505, "PBEsol": -7.331, "RPBE": -6.043}}, "agreement_between_methods": ["The barrier for hopping spans 0.155 eV among these 3 methods, or 9% of their mean size.", "The adsorption energy spans 1.288 eV among these 3 methods, or 19% of their mean size.", "Of the easiest hop and exchange, exchange is lower in r²SCAN+rVV10, PBEsol and RPBE.", "They agree on the sign of each energy that more than one of them gives."], "rates_per_second": {"about": "At 25, 100, 250 and 400 °C, for crossing one copy of that saddle from the site that its barrier counts from, by transition-state theory with no tunnelling or recrossing. Every method takes r²SCAN+rVV10's prefactors, which treat the adatom alone, on a held slab, as a quantum harmonic oscillator. The prefactors haven't been checked against measurements, and an error of 0.1 eV in a barrier changes a rate 49-fold at 25 °C and 5.6-fold at 400 °C.", "hopping, in the easiest direction": {"prefactor": "3.8e12, 3.8e12, 3.7e12, 3.7e12 (from vibrations of 3.1, 3.9 and 4.2 THz at the site, and 2.9 and 4.7 THz across the saddle)", "r²SCAN+rVV10": "8.1e-17, 4.7e-11, 1.7e-4, 7.5e-1", "PBEsol": "3.7e-17, 2.5e-11, 1.1e-4, 5.3e-1", "RPBE": "1.6e-14, 3.1e-9, 3.4e-3, 7.7e0", "fastest_over_slowest": "4.2e2, 1.2e2, 31, 14"}, "exchange with a surface atom": {"prefactor": "3.8e12, 3.8e12, 3.7e12, 3.7e12 (assumed to be that for hopping in the easiest direction, so these rates may be tenfold off or more)", "r²SCAN+rVV10": "3.8e-7, 2.5e-3, 5.6e1, 1.4e4", "PBEsol": "4.2e-7, 2.7e-3, 5.9e1, 1.5e4", "RPBE": "9.6e-6, 3.3e-2, 3.5e2, 6.0e4", "fastest_over_slowest": "25, 13, 6.3, 4.2"}}, "routes_in_r²SCAN+rVV10": {"barrier for hopping, in the easiest direction": "Routes of this height span the whole plane. On the corrected potential one of them has 3 moves, of 2.3, 0.5 and 3.2 Å, and advances by (5.7, 0.0) Å.", "barrier for exchange with a surface atom": "On the corrected potential the Ru atom that is pushed out ends 3.1 Å from where the adatom was."}, "sites_and_saddles_in_r²SCAN+rVV10": {"lowest site": {"place": "a long bridge (the lattice's own site)", "nearest_neighbours_A": "1 Ru at 2.37, 1 Ta at 2.51, 2 Ta at 2.64", "height_over_the_clean_slab's_outermost_atom_A": 1.32, "most_displaced_atom_of_the_slab": "Ru, by 0.39 Å", "adatom's_Bader_charge_e": -0.47, "adatom's_Hirshfeld_moment_muB": 0.0, "change_in_the_work_function_eV": -0.23, "atoms_around_the_adatom_A": "W 0.00 0.00 0.00; Ru 1.08 1.53 -1.45; Ta -1.24 -1.75 -1.32; Ta 1.72 -1.57 -1.26; Ta -2.05 1.10 -1.26; Ta -0.08 -0.11 -3.37; Ta 3.79 1.25 -1.29; Ta -0.09 3.99 -1.29"}, "saddle of the hop": {"energy_over_the_lowest_site_eV": 1.696, "place": "a short bridge", "nearest_neighbours_A": "1 Ta at 2.40, 1 Ta at 2.46", "height_over_the_clean_slab's_outermost_atom_A": 1.85, "most_displaced_atom_of_the_slab": "Ta, by 0.15 Å", "adatom's_Bader_charge_e": -0.46, "adatom's_Hirshfeld_moment_muB": 0.91, "cell's_moment_muB": 1.16, "change_in_the_work_function_eV": -0.32, "adatom's_rough_share_of_the_motion_along_the_path": 0.9, "atoms_around_the_adatom_A": "W 0.00 0.00 0.00; Ta -1.43 0.02 -1.93; Ta 1.58 0.00 -1.88; Ta -0.36 -2.57 -1.74; Ru 0.45 2.66 -1.98; Ta -2.32 2.71 -1.81"}, "saddle of the exchange": {"energy_over_the_lowest_site_eV": 1.124, "nearest_neighbours_A": "1 Ta at 2.50, 1 Ru at 2.52, 1 Ta at 2.60, 2 Ta at 2.61", "height_over_the_clean_slab's_outermost_atom_A": 0.41, "most_displaced_atom_of_the_slab": "Ru, by 1.40 Å, with its neighbours 1 Ta at 2.44, 1 Ta at 2.50, 1 W at 2.52, 2 Ta at 2.56 Å", "adatom's_Bader_charge_e": -0.68, "adatom's_Hirshfeld_moment_muB": 0.0, "change_in_the_work_function_eV": 0.13, "adatom's_rough_share_of_the_motion_along_the_path": 0.42, "atoms_around_the_adatom_A": "W 0.00 0.00 0.00; Ta -1.44 -2.03 -0.27; Ru 1.45 2.06 -0.07; Ta 1.55 -2.06 -0.34; Ta -2.47 0.78 -0.34; Ta -0.32 -0.45 -2.55; Ta 2.54 -0.32 -2.50; Ta -1.15 2.29 -2.50; Ta 1.72 2.43 -2.53; Ta 3.85 1.20 -0.34; Ta -0.15 4.03 -0.34; Ta 0.62 -3.09 -2.67; Ta -3.13 -0.44 -2.67"}, "end of the exchange": {"nearest_neighbours_A": "1 Ru at 2.39, 1 Ta at 2.71, 1 Ta at 2.73, 2 Ta at 2.87, 2 Ta at 2.88", "height_over_the_clean_slab's_outermost_atom_A": -0.09, "most_displaced_atom_of_the_slab": "Ru, by 2.45 Å, with its neighbours 1 W at 2.39, 1 Ta at 2.41, 2 Ta at 2.80 Å", "place": "in the place of the atom that it pushed out", "adatom's_Bader_charge_e": -0.52, "adatom's_Hirshfeld_moment_muB": 0.0, "change_in_the_work_function_eV": -0.22, "atoms_around_the_adatom_A": "W 0.00 0.00 0.00; Ru 0.93 1.32 1.77; Ta -0.95 -1.34 -2.16; Ta 0.96 1.36 -2.16; Ta 0.97 -2.70 0.11; Ta -2.87 0.02 0.11; Ta -0.89 2.74 0.18; Ta 2.88 0.07 0.18; Ta 1.92 -1.32 -2.11; Ta -1.89 1.37 -2.11; Ta -1.85 -2.62 0.07; Ta 1.93 2.73 0.09"}}, "clean_surface": {"work_function_eV": {"r²SCAN+rVV10": 4.68, "PBEsol": 4.62, "RPBE": 4.37}, "top_layer's_d_band_centre_from_the_Fermi_level_eV": {"r²SCAN+rVV10": {"Ru": -1.13, "Ta": 1.08}}}, "free_atom": {"moment_muB": {"r²SCAN+rVV10": 6.0, "PBEsol": 6.0, "RPBE": 6.0}, "note": "Each is that method's lowest state, while the real atom has 4 unpaired electrons (by ASE's table)."}, "run_times": ["r²SCAN+rVV10 relaxation of a bulk metal in the DFT code (1 atoms): 12 s on 8 vCPUs (AMD EPYC).", "r²SCAN+rVV10 relaxation of a clean slab (64 atoms): 1,039 s on 16 vCPUs (AMD EPYC).", "search for sites and paths on the learned potential PET-MAD-S v1.6.0 (65 atoms): 317 s on 8 vCPUs (AMD EPYC).", "r²SCAN+rVV10 single points that steer the search in the DFT code, 7 runs (65 atoms): 23 to 32 s each on one H100.", "search for sites and paths on the learned potential PET-MAD-S v1.6.0, corrected to the DFT points so far, 3 runs (65 atoms): 315 to 495 s each on 8 vCPUs (AMD EPYC, Intel Xeon).", "r²SCAN+rVV10 points that settle a minimum, and its search for lower states, in the DFT code, 2 runs (65 atoms): 72 to 80 s each on one H100.", "r²SCAN+rVV10 points that settle a saddle, and its search for lower states, in the DFT code, 2 runs (65 atoms): 71 to 97 s each on one H100.", "r²SCAN+rVV10 single point of a clean slab, with the search for lower states, in the DFT code (64 atoms): 1,387 s on 16 vCPUs (AMD EPYC).", "r²SCAN+rVV10 states of a free atom in the DFT code (1 atoms): 31 s on 8 vCPUs (AMD EPYC).", "r²SCAN+rVV10 single points for the adatom's vibrations in the DFT code, 2 runs (65 atoms): 32 to 58 s each on one H100.", "PBEsol relaxation of a bulk metal in the DFT code (1 atoms): 8 s on 8 vCPUs (AMD EPYC).", "PBEsol relaxation of a clean slab, 2 runs (64 atoms): 42 to 626 s each on 16 vCPUs (AMD EPYC).", "PBEsol single point of a clean slab, with the search for lower states, in the DFT code (64 atoms): 708 s on 16 vCPUs (AMD EPYC).", "PBEsol states of a free atom in the DFT code (1 atoms): 13 s on 8 vCPUs (AMD EPYC).", "PBEsol points that settle a minimum, and its search for lower states, in the DFT code (65 atoms): 44 s on one H100.", "PBEsol points that settle a saddle, and its search for lower states, in the DFT code, 2 runs (65 atoms): 55 to 65 s each on one H100.", "RPBE relaxation of a bulk metal in the DFT code (1 atoms): 9 s on 8 vCPUs (AMD EPYC).", "RPBE relaxation of a clean slab, 2 runs (64 atoms): 51 to 738 s each on 16 vCPUs (AMD EPYC).", "RPBE single point of a clean slab, with the search for lower states, in the DFT code (64 atoms): 703 s on 16 vCPUs (AMD EPYC).", "RPBE states of a free atom in the DFT code (1 atoms): 13 s on 8 vCPUs (AMD EPYC).", "RPBE points that settle a minimum, and its search for lower states, in the DFT code (65 atoms): 50 s on one H100.", "RPBE points that settle a saddle, and its search for lower states, in the DFT code, 2 runs (65 atoms): 61 to 88 s each on one H100."]}